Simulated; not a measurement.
{"formula": "CaHfNbIr2", "space_group": "I-4m2", "property": "relaxed structure and formation energy", "method": {"name": "r²SCAN", "program": "dft", "known_error": "On alloys and other crystals with few anions or none in our tests, it missed measured formation enthalpies by 0.05 eV per atom and volumes by 1.5% on average. Its competing phases and elements may have used any of our builds. Put on one zero, their energies agreed within 0.13 meV per atom in nine of ten, but about one magnetic run in fifty ended in another state."}, "notes": ["A learned potential took the relaxation's first steps, and DFT finished it. No distortion of lower symmetry was looked for, except any that an order of spins or orbitals brings, so the crystal may be unstable against one.", "The values with spin–orbit coupling rest on a further run, with no atom moved. All the others leave it out.", "The hull is built from a list of measured and predicted phases of these elements, in the same method. Most of those were relaxed by a learned potential and then loosely by DFT, which in a few left the potential's cell as it was.", "In our tests the cohesive energies of 22 transition metals missed by 0.4 eV per atom on average, and a compound carries its elements' errors in proportion.", "The states at the Fermi level are averaged over about 0.1 eV.", "Our list of phases has no other structure of this formula, so none was compared."], "values": {"formation_energy_eV_per_atom": -0.695, "energy_above_hull_meV_per_atom": 8, "cohesive_energy_eV_per_atom": 6.52, "band_gap_eV": 0.0, "states_at_fermi_level_per_eV_per_atom": 0.53, "unenhanced_sommerfeld_coefficient_mJ_per_K2_per_mol_of_atoms": 1.25, "density_g_per_cm3": 10.89, "volume_Å3_per_atom": 21.23, "magnetic_order": "none", "formation_energy_with_spin_orbit_eV_per_atom": -0.7, "band_gap_with_spin_orbit_eV": 0.0, "states_at_fermi_level_with_spin_orbit_per_eV_per_atom": 0.53, "dimensions_of_bonding": 3, "is_polar": false, "nearest_neighbours_Å": {"Ir–Ir": 2.56, "Hf–Ir": 2.63, "Nb–Ir": 2.63, "Ca–Ir": 3.41}, "neighbours": {"Ca": "8 Ir at 3.41 Å, 4 Hf at 3.48 Å and 4 Nb at 3.48 Å", "Hf": "4 Ir at 2.63 Å, 4 Nb at 3.16 Å and 4 Ca at 3.48 Å [distorted cuboctahedron]", "Nb": "4 Ir at 2.63 Å, 4 Hf at 3.16 Å and 4 Ca at 3.48 Å [distorted cuboctahedron]", "Ir": "1 Ir at 2.56 Å, 2 Hf at 2.63 Å, 2 Nb at 2.63 Å and 4 Ca at 3.41 Å"}, "lowest_mixture_of_other_formulas": [{"formula": "HfIr", "space_group": "Cmcm", "share_of_atoms": 0.4, "formation_energy_eV_per_atom": -1.053, "structure_is_by_analogy": true}, {"formula": "Nb3Ir", "space_group": "Pm-3n", "share_of_atoms": 0.222, "formation_energy_eV_per_atom": -0.487, "structure_is_from": "the Materials Project"}, {"formula": "Ca2NbIr3", "space_group": "P6_3/mmc", "share_of_atoms": 0.2, "formation_energy_eV_per_atom": -0.58, "structure_is_by_analogy": true}, {"formula": "Ca3Ir", "space_group": "Pnma", "share_of_atoms": 0.178, "formation_energy_eV_per_atom": -0.327, "structure_is_from": "Alexandria"}], "energy_above_that_mixture_meV_per_atom": 8}, "structure": {"cell": {"a": 4.463, "c": 10.661}, "sites": [["Ca", "2a", 0, 0, 0], ["Hf", "2c", 0, 0.5, 0.25], ["Nb", "2d", 0, 0.5, 0.75], ["Ir", "4e", 0, 0, 0.3797]], "relaxed_in": "r²SCAN", "before_relaxation": {"source": "a calculated one from the Alexandria database", "space_group": "I-4m2", "cell": {"a": 4.479, "c": 10.757}, "sites": [["Ca", "2a", 0, 0, 0], ["Hf", "2c", 0, 0.5, 0.25], ["Nb", "2d", 0, 0.5, 0.75], ["Ir", "4e", 0, 0, 0.3793]]}}, "notes_on_the_results": {"notes": ["The formation energy is relative to fcc Ca, hcp Hf, bcc Nb and fcc Ir.", "No lower state came from starting with parallel or opposed spins."]}, "run_times": {"relaxation_and_ground_state": ["The learned potential PET-MAD, first guess at the structure, which DFT may not use (5 atoms): 17 s on 4 vCPUs (AMD EPYC).", "r²SCAN single point, 8 runs: from 8 s (5 atoms, 288 k-points, light settings) to 35 s (10 atoms, 144 k-points, spin-polarised, light settings) on 4 vCPUs (AMD EPYC), summing to 2.3 min.", "r²SCAN single point (10 atoms, 144 k-points, spin-polarised, light settings): 16 s on 16 vCPUs (AMD EPYC).", "r²SCAN relaxation (5 atoms, 400 k-points, 4 steps): 17 s on 4 vCPUs (AMD EPYC).", "r²SCAN single point with band energies (5 atoms, 400 k-points, bands at 199 k-points): 28 s on 4 vCPUs (AMD EPYC).", "r²SCAN single point with density of states (5 atoms, 243 k-points, 1,944-point k-mesh for the density of states): 23 s on 4 vCPUs (AMD EPYC).", "r²SCAN+SOC single point with density of states (5 atoms, 243 k-points, 1,944-point k-mesh for the density of states): 25 s on 16 vCPUs (AMD EPYC).", "Together these used 26 vCPU-minutes."]}}